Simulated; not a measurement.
{"formula": "SrEu2AsCl3", "space_group": "P4/mmm", "property": "band gap", "method": {"name": "HSE06, without phonons or spin–orbit coupling", "program": "our DFT code", "known_error": "In our tests on three rock-salt chalcogenides of divalent europium, HSE06's gap was 1 to 1.5 eV narrower than the measured one, and we have no test on its other compounds."}, "notes": ["With divalent europium this gap depends on the code: VASP's is usually about 0.3 eV narrower than our DFT code's.", "HSE06 with spin–orbit coupling isn't set up here for magnets.", "The remaining notes are on the crystal's structure and ground state.", "r²SCAN can make the volume of a compound of divalent Eu 5% too small."], "caution": "The crystal's structure or ground state is in some doubt; see the notes after the results.", "structure": {"cell": {"a": 5.95, "c": 6}, "sites": [["Sr", "1a", 0, 0, 0], ["Eu", "2e", 0, 0.5, 0.5], ["As", "1b", 0, 0, 0.5], ["Cl", "1d", 0.5, 0.5, 0.5], ["Cl", "2f", 0, 0.5, 0]], "relaxed_in": "r²SCAN+rVV10", "starting_structure": "a calculated one from the Open Quantum Materials Database"}, "values": {"band_gap_eV": 1.05, "gap_type": "direct", "valence_top_at": "Γ", "conduction_bottom_at": "Γ", "least_direct_gap_eV": 1.05, "band_gap_with_spin_orbit_eV": null}, "ground_state": {"method": "r²SCAN+rVV10", "program": "our DFT code", "energy_above_hull_meV_per_atom": 49, "band_gap_eV": 0.0, "magnetic_order": "ferromagnetic", "kind_of_order_is_decided_in_this_method": false}, "notes_on_the_results": {"notes": ["Both edges belong to the majority spin.", "The structure was relaxed as a metal's, since r²SCAN+rVV10 leaves it no gap.", "The remaining notes are on the crystal's structure and ground state.", "The magnetic order is undecided, since the lowest states are too close to rank with confidence.", "r²SCAN puts europium's filled 4f states too high, which often closes a gap, and then makes its magnetic order unreliable. In that functional the crystal's electrons nearly fill whole bands, so the real one may well be a semiconductor.", "r²SCAN+rVV10 can choose the wrong magnetic order in a metal."]}, "run_times": {"this_property": ["Our DFT code, HSE06 single point with band energies (7 atoms, 5×5×5 k-mesh, bands at 8 k-points, spin-polarised): 61 s on 16 vCPUs (Intel Xeon)."]}}